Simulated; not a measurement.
{"formula": "Ac2MgTiS6", "space_group": "C2/m", "property": "relaxed structure and formation energy", "method": {"name": "r²SCAN", "program": "dft", "known_error": "On compounds other than oxides and halides in our tests, it missed measured formation enthalpies by 0.06 eV per atom and volumes by 1.6% on average."}, "notes": ["A learned potential took the relaxation's first steps, and DFT finished it. No distortion of lower symmetry was looked for, except any that an order of spins or orbitals brings, so the crystal may be unstable against one.", "The values with spin–orbit coupling rest on a further run, with no atom moved. All the others leave it out.", "The hull is built from a list of measured and predicted phases of these elements, in the same method. Most of those were relaxed by a learned potential and then loosely by DFT, which in a few left the potential's cell as it was.", "In our tests the cohesive energies of 22 transition metals missed by 0.4 eV per atom on average, and a compound carries its elements' errors in proportion.", "A label such as S1 counts that element's sites, in the structure's order.", "Our list of phases has no other structure of this formula, so none was compared.", "Actinium has no stable isotope, so this crystal is radioactive.", "The gap in r²SCAN is typically 20 to 30% too narrow, by our tests."], "structure": {"cell": {"a": 11.789, "b": 6.735, "c": 6.976, "beta": 125.28}, "sites": [["Mg", "2a", 0, 0, 0], ["Ac", "4i", 0.2495, 0, 0.7351], ["Ti", "2d", 0, 0.5, 0.5], ["S", "4i", 0.257, 0, 0.167], ["S", "8j", 0.0502, 0.2521, 0.308]], "relaxed_in": "r²SCAN", "before_relaxation": {"source": "a calculated one from the Alexandria database", "space_group": "C2/m", "cell": {"a": 11.796, "b": 6.74, "c": 6.991, "beta": 125.06}, "sites": [["Mg", "2a", 0, 0, 0], ["Ac", "4i", 0.2491, 0, 0.7328], ["Ti", "2d", 0, 0.5, 0.5], ["S", "4i", 0.2576, 0, 0.1648], ["S", "8j", 0.0522, 0.2517, 0.31]]}}, "values": {"formation_energy_eV_per_atom": -2.031, "energy_above_hull_meV_per_atom": 22, "cohesive_energy_eV_per_atom": 5.15, "band_gap_eV": 1.12, "gap_is_direct": false, "least_direct_gap_eV": 1.19, "density_g_per_cm3": 5.28, "volume_Å3_per_atom": 22.61, "magnetic_order": "none", "formation_energy_with_spin_orbit_eV_per_atom": -2.026, "band_gap_with_spin_orbit_eV": 1.09, "least_direct_gap_with_spin_orbit_eV": 1.16, "dimensions_of_bonding": 3, "is_polar": false, "nearest_neighbours_Å": {"Ti–S": 2.42, "Mg–S": 2.53, "Ac–S": 2.96}, "neighbours": {"Mg": "6 S (4 at 2.53 and 2 at 2.54 Å) [MgS₆ octahedron, angles 84 to 96°]", "Ac": "11 S (5 at 2.96 to 3.05 and 6 at 3.45 to 3.87 Å) [1 more S at 4.01 Å]", "Ti": "6 S (4 at 2.42 and 2 at 2.43 Å) [TiS₆ octahedron]", "S1": "1 Ti at 2.43 Å, 1 Mg at 2.54 Å and 3 Ac (1 at 2.96 and 2 at 3.45 Å)", "S2": "1 Ti at 2.42 Å, 1 Mg at 2.53 Å and 4 Ac (2 at 3.03 to 3.05 and 2 at 3.77 to 3.87 Å)"}, "lowest_mixture_of_other_formulas": [{"formula": "Ac2S3", "space_group": "Pnma", "share_of_atoms": 0.5, "formation_energy_eV_per_atom": -2.536, "structure_is_by_analogy": true}, {"formula": "TiS2", "space_group": "P-3m1", "share_of_atoms": 0.3, "formation_energy_eV_per_atom": -1.498, "structure_is_from": "the Materials Project"}, {"formula": "MgS", "space_group": "Fm-3m", "share_of_atoms": 0.2, "formation_energy_eV_per_atom": -1.677, "structure_is_from": "the Materials Project"}], "energy_above_that_mixture_meV_per_atom": 22}, "notes_on_the_results": {"notes": ["Through its 6 S, Mg shares faces with 6 Ac, edges with 2 Ac, and corners with 6 Ti. Through its 11 S, Ac shares faces with 3 Mg, 4 Ac and 3 Ti, edges with 1 Mg, 2 Ac and 1 Ti, and corners with 10 Ac. Through its 6 S, Ti shares faces with 6 Ac, edges with 2 Ac, and corners with 6 Mg.", "The formation energy is relative to hcp Mg, fcc Ac, ω-Ti (lower in r²SCAN than its usual form) and orthorhombic S₈.", "No moments survive from a start with parallel spins.", "The band gap is indirect, from Γ to the zone-boundary point k = (1, 0, 0). The least direct gap lies at Γ. Here k is in the reciprocal axes of the conventional cell."]}, "run_times": {"relaxation_and_ground_state": ["The learned potential PET-MAD, first guess at the structure, which DFT may not use (10 atoms): 12 s on 4 vCPUs (AMD EPYC).", "r²SCAN single point, 3 runs (10 atoms): from 5 s (3×3×3 k-mesh) to 83 s (48 k-points, spin-polarised) on 4 vCPUs, summing to 1.8 min.", "r²SCAN relaxation (10 atoms, 48 k-points, 6 steps): 36 s on 4 vCPUs (AMD EPYC).", "r²SCAN single point with band energies, 2 runs (10 atoms, 48 k-points): 20 s (bands at 10 k-points) and 29 s (bands at 68 k-points) on 4 vCPUs (Intel Xeon).", "r²SCAN+SOC single point with band energies (10 atoms, 3×3×3 k-mesh, bands at 10 k-points): 21 s on 16 vCPUs (Intel Xeon).", "Together these used 19 vCPU-minutes."]}}